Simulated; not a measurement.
{"series": "β-Hydride elimination from O2CH in MCl2(O2CH), in the gas", "what_changes": "the central atom, M", "about": "These values are gathered from the members' own records, and the series may have further members that aren't given here. A pair of members is compared in the methods that have both. The methods disagree on it if two put it in opposite orders, each by more than any stated margin, and it's otherwise too close to tell if one is within that margin. Signs are counted likewise. A percentage is null where the mean size is within the margin. Agreement between methods doesn't show that they're right.", "quantities": [{"quantity": "the reaction's enthalpy at 298 K, in kJ/mol", "methods_and_checks": ["Single points, in Gaussian bases, on PBE0-D3(BJ) structures, with shared vibrational and spin–orbit terms. CCSD(T) is in a triple-zeta basis, with MP2's correction to quadruple zeta. A member may never have been made. The check that follows covers only the members that are marked as within it. On 16 measured enthalpies of reductive elimination (of H2, CH4, SiH4 or a halogen, mostly from groups 13 and 14), ωB97M-V is off by a mean of 11 kJ/mol (3.7%), and passes the marks that were set beforehand."], "members": [{"member": "BCl2(O2CH)", "ωB97M-V": 64.1, "PBE0-D3(BJ)": 63.1, "r²SCAN-D4": 57.3, "ωB97M(2)": 56.7, "CCSD(T)": 59.6}, {"member": "AlCl2(O2CH)", "ωB97M-V": 175.6, "PBE0-D3(BJ)": 173.7, "r²SCAN-D4": 174.0, "ωB97M(2)": 169.3, "CCSD(T)": 176.6}, {"member": "GaCl2(O2CH)", "ωB97M-V": 73.8, "PBE0-D3(BJ)": 73.3, "r²SCAN-D4": 72.6, "ωB97M(2)": 74.6, "CCSD(T)": 78.4}, {"member": "InCl2(O2CH)", "ωB97M-V": 69.5, "PBE0-D3(BJ)": 67.2, "r²SCAN-D4": 69.5, "ωB97M(2)": 70.9, "CCSD(T)": 72.0}], "agreement": {"margin": 4.0, "all methods": {"on_each_member's_sign": {"agree": 4, "disagree": 0}, "on_each_pair's_order": {"agree": 5, "disagree": 0, "too_close_to_tell": 1}}, "PBE0-D3(BJ) against ωB97M-V": {"on_each_member's_sign": {"agree": 4, "disagree": 0}, "on_each_pair's_order": {"agree": 6, "disagree": 0}, "mean_difference": -1.42, "mean_absolute_difference_as_percent_of_the_mean_size": 1.5, "mean_absolute_difference_in_changes_between_members_as_percent_of_their_mean_size": 1.9}, "r²SCAN-D4 against ωB97M-V": {"on_each_member's_sign": {"agree": 4, "disagree": 0}, "on_each_pair's_order": {"agree": 5, "disagree": 0, "too_close_to_tell": 1}, "mean_difference": -2.4, "mean_absolute_difference_as_percent_of_the_mean_size": 2.5, "mean_absolute_difference_in_changes_between_members_as_percent_of_their_mean_size": 6.1}, "ωB97M(2) against ωB97M-V": {"on_each_member's_sign": {"agree": 4, "disagree": 0}, "on_each_pair's_order": {"agree": 5, "disagree": 0, "too_close_to_tell": 1}, "mean_difference": -2.87, "mean_absolute_difference_as_percent_of_the_mean_size": 4.2, "mean_absolute_difference_in_changes_between_members_as_percent_of_their_mean_size": 9.9}, "CCSD(T) against ωB97M-V": {"on_each_member's_sign": {"agree": 4, "disagree": 0}, "on_each_pair's_order": {"agree": 6, "disagree": 0}, "mean_difference": 0.9, "mean_absolute_difference_as_percent_of_the_mean_size": 3.3, "mean_absolute_difference_in_changes_between_members_as_percent_of_their_mean_size": 8.5}}}, {"quantity": "the saddle point's enthalpy over the separate reactants at 298 K, in kJ/mol", "methods_and_checks": ["Single points, in Gaussian bases, on PBE0-D3(BJ) structures, with shared vibrational and spin–orbit terms. CCSD(T) is in a triple-zeta basis, with MP2's correction to quadruple zeta. A member may never have been made. The check that follows covers only the members that are marked as within it. A check on 9 measured activation energies (of β-hydride elimination from alkyls of B, Al and Ga, and of the decay of SiH4, Si2H6 and GeH4) missed its marks, as only 5 gave a saddle in PBE0. With ωB97M-V added for such saddles, 9 of the same cases give one, and ωB97M-V is off by a mean of 10 kJ/mol (6.3%), and most on Si2H6, whose saddle lies under its products. Its changes between like molecules are 83% off, and too few are clear for a verdict."], "members": [{"member": "BCl2(O2CH)", "ωB97M-V": 166.9, "PBE0-D3(BJ)": 153.8, "r²SCAN-D4": 148.3, "ωB97M(2)": 166.2, "CCSD(T)": 171.2}, {"member": "AlCl2(O2CH)", "ωB97M-V": 189.0, "PBE0-D3(BJ)": 179.1, "r²SCAN-D4": 172.0, "ωB97M(2)": 188.1, "CCSD(T)": 193.6}, {"member": "GaCl2(O2CH)", "ωB97M-V": 163.8, "PBE0-D3(BJ)": 150.8, "r²SCAN-D4": 142.5, "ωB97M(2)": 165.7, "CCSD(T)": 167.5}, {"member": "InCl2(O2CH)", "ωB97M-V": 161.7, "PBE0-D3(BJ)": 147.7, "r²SCAN-D4": 140.3, "ωB97M(2)": 163.8, "CCSD(T)": 165.0}], "agreement": {"margin": 4.0, "all methods": {"on_each_member's_sign": {"agree": 4, "disagree": 0}, "on_each_pair's_order": {"agree": 3, "disagree": 0, "too_close_to_tell": 3}}, "PBE0-D3(BJ) against ωB97M-V": {"on_each_member's_sign": {"agree": 4, "disagree": 0}, "on_each_pair's_order": {"agree": 4, "disagree": 0, "too_close_to_tell": 2}, "mean_difference": -12.5, "mean_absolute_difference_as_percent_of_the_mean_size": 7.3, "mean_absolute_difference_in_changes_between_members_as_percent_of_their_mean_size": 14.6}, "r²SCAN-D4 against ωB97M-V": {"on_each_member's_sign": {"agree": 4, "disagree": 0}, "on_each_pair's_order": {"agree": 4, "disagree": 0, "too_close_to_tell": 2}, "mean_difference": -19.6, "mean_absolute_difference_as_percent_of_the_mean_size": 11.5, "mean_absolute_difference_in_changes_between_members_as_percent_of_their_mean_size": 18.7}, "ωB97M(2) against ωB97M-V": {"on_each_member's_sign": {"agree": 4, "disagree": 0}, "on_each_pair's_order": {"agree": 3, "disagree": 0, "too_close_to_tell": 3}, "mean_difference": 0.6, "mean_absolute_difference_as_percent_of_the_mean_size": 0.8, "mean_absolute_difference_in_changes_between_members_as_percent_of_their_mean_size": 13.6}, "CCSD(T) against ωB97M-V": {"on_each_member's_sign": {"agree": 4, "disagree": 0}, "on_each_pair's_order": {"agree": 4, "disagree": 0, "too_close_to_tell": 2}, "mean_difference": 3.97, "mean_absolute_difference_as_percent_of_the_mean_size": 2.3, "mean_absolute_difference_in_changes_between_members_as_percent_of_their_mean_size": 5.3}}}]}